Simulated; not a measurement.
{"formula": "BaTiTe3", "space_group": "C222_1", "property": "electric field gradients and quadrupole couplings", "method": {"name": "r²SCAN+rVV10", "program": "dft", "known_error": "In our tests on 74 crystals, 83 quadrupole couplings of various elements lay typically 10% from the measured ones, and within 25% four times in five, though small ones can be far off."}, "notes": ["The gradients are for atoms at rest. Vzz is the tensor's principal value of largest size. A coupling is the size of eQVzz/h, for the isotope's tabulated quadrupole moment Q (Stone, IAEA, INDC(NDS)-0833, 2021). A site's number counts its element's sites in the structure's order.", "Spin–orbit coupling is left out, which can move the gradients at and beside Te. In our tests it moved some heavy elements' by next to nothing, and Bi's in Bi₂Se₃ by over half."], "caution": "Some of these results are doubtful; see the notes after them.", "values": {"sites": {"Ba": {"Vzz_1e21_V_per_m2": 2.64, "asymmetry": 0.41, "isotope": "137Ba", "quadrupole_coupling_size_MHz": 15.1, "highest_NQR_line_MHz": 7.74}, "Ti": {"Vzz_1e21_V_per_m2": -2.71, "asymmetry": 0.09, "Vzz_axis": "at 47° to its shortest bond (to Te)", "isotope": "49Ti", "quadrupole_coupling_size_MHz": 16.2, "highest_NQR_line_MHz": 3.47}, "Te1": {"Vzz_1e21_V_per_m2": -8.67, "asymmetry": 0.1}, "Te2": {"Vzz_1e21_V_per_m2": 15.0, "asymmetry": 0.33}}}, "structure": {"cell": {"a": 7.587, "b": 13.183, "c": 6.357}, "sites": [["Ba", "4b", 0, 0.1727, 0.25], ["Ti", "4a", 0.5424, 0, 0], ["Te", "4b", 0, 0.6704, 0.25], ["Te", "8c", 0.2402, 0.0837, 0.7745]], "relaxed_in": "r²SCAN+rVV10", "starting_structure": "a calculated one from the Alexandria database"}, "ground_state": {"method": "r²SCAN+rVV10", "program": "dft", "energy_above_hull_meV_per_atom": 57, "magnetic_order": "none"}, "notes_on_the_results": {"notes": ["Among the atoms of Ti, Vzz lies along 2 different directions.", "At Ba, Te1 and Te2, a coarser mesh of k-points may change the gradient by up to a quarter, or by 0.04 × 10²¹ V/m² where it is small."]}, "run_times": {"this_property": ["r²SCAN+rVV10 single point with electric field gradients, 2 runs (10 atoms): 59 s (640 k-points) and 61 s (1,280 k-points) on 16 vCPUs (Intel Xeon)."]}}